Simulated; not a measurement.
{"formula": "MnPt12In3", "space_group": "P4/mmm", "property": "magnetic ground state among collinear orders", "method": {"name": "r²SCAN", "program": "dft", "known_error": "On metals of V to Ni other than oxides and halides in our tests, it told rightly whether a magnet has a net moment or is an antiferromagnet in 82 of 96, made strong magnets' net moments 14% too large on average, and gave moments to 13 of 22 that have no magnetic order. Its competing phases and elements may have used any of our builds. Put on one zero, their energies agreed within 0.13 meV per atom in nine of ten, but about one magnetic run in fifty ended in another state."}, "notes": ["The moments are spins alone, and a site's is that within a sphere whose radius is about 0.4 of its atom's shortest bond.", "A label such as Pt1 counts that element's sites, in the structure's order.", "The values with spin–orbit coupling rest on a further run, with no atom moved and the spins started along c. All the others leave it out.", "The polarisation is averaged over about 0.1 eV.", "Moments that are too large can reverse the polarisation's sign, as they do in iron.", "In our tests r²SCAN made most magnetic metals' net moments too large, a few by over half. A weak moment can be several times too large, and even a large one may not be real."], "caution": "Some of these results are doubtful; see the notes after them.", "values": {"magnetic_order": "ferromagnetic", "kind_of_order_is_decided_in_this_method": false, "net_moment_μB_per_formula_unit": 4.54, "magnetisation_T": 0.21, "site_moments_μB": {"Mn": 4.07, "Pt1": 0.16, "Pt4": 0.11}, "spin_polarisation_at_fermi_level_percent": 12, "with_spin_orbit": {"sizes_of_spin_moments_μB": {"Mn": 4.06}, "net_spin_moment_μB_per_formula_unit": 4.33}, "without_it_on_the_same_k_points": {"sizes_of_spin_moments_μB": {"Mn": 4.08}, "net_spin_moment_μB_per_formula_unit": 4.5}, "list_of_orders": [{"order": "spins opposed in none of the Mn–Mn pairs at 3.99 Å and all at 15.94 Å", "energy_meV_per_magnetic_atom": -0.9}, {"order": "parallel spins", "energy_meV_per_magnetic_atom": 0}, {"order": "spins opposed in 1/4 of the Mn–Mn pairs at 3.99 Å and none at 15.94 Å", "energy_meV_per_magnetic_atom": 39}, {"order": "spins opposed in half of the Mn–Mn pairs at 3.99 Å and all at 15.94 Å", "energy_meV_per_magnetic_atom": 43}, {"order": "spins opposed in all of the Mn–Mn pairs at 3.99 Å and all at 15.94 Å", "energy_meV_per_magnetic_atom": 75}]}, "structure": {"cell": {"a": 3.991, "c": 15.943}, "sites": [["Mn", "1a", 0, 0, 0], ["Pt", "1c", 0.5, 0.5, 0], ["Pt", "1d", 0.5, 0.5, 0.5], ["Pt", "2h", 0.5, 0.5, 0.2463], ["Pt", "4i", 0, 0.5, 0.1192], ["Pt", "4i", 0, 0.5, 0.3731], ["In", "1b", 0, 0, 0.5], ["In", "2g", 0, 0, 0.2468]], "relaxed_in": "r²SCAN", "starting_structure": "a calculated one from the Alexandria database"}, "ground_state": {"method": "r²SCAN", "program": "dft", "energy_above_hull_meV_per_atom": 6}, "notes_on_the_results": {"notes": ["By their coarse meshes of k-points, the list's energies can be several meV off.", "The magnetic order is undecided, since the lowest states are too close to rank with confidence. One of them has opposed spins and no net moment, and the values are for another.", "This is the lowest state found from seven collinear starts. The list's distances and energies, per Mn, are from rougher runs with fewer k-points, on the structure relaxed from parallel spins. With the full k-points, and relaxed only where that promised a gain, the best other state lies 0.3 meV per Mn higher. The list leaves out further states, from +45 up."]}}